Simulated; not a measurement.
{"formula": "LiTl3Te2S6", "space_group": "C2/m", "property": "band gap", "method": {"name": "HSE06, without phonons or spin–orbit coupling, but for the values that name the coupling", "program": "dft", "known_error": "In our tests on 56 compounds of Tl, Pb or Bi, HSE06 without spin–orbit coupling missed the measured gap by 0.5 eV on average, and was usually too wide."}, "notes": ["The change that spin–orbit coupling makes to the gap is from HSE06 made self-consistent with it.", "In our tests on 16 gaps under 4 eV, HSE06 with the coupling was 0.2 eV narrower than measured on average, and it can be 1 eV narrower in an ionic crystal.", "Coordinates of k are in the reciprocal axes of the conventional cell.", "The remaining notes are on the crystal's structure and ground state.", "The ground state's two gaps alone don't show whether spin–orbit coupling has inverted the bands."], "caution": "Some of these results are doubtful; see the notes after them.", "values": {"band_gap_eV": 0.64, "gap_type": "indirect", "valence_top_at": "Γ", "conduction_bottom_at": "zone-boundary point k = (0, 1, 0)", "least_direct_gap_eV": 0.83, "least_direct_gap_at": "zone-boundary point k = (0, 1, 0)", "band_gap_with_spin_orbit_eV": 0.47, "least_direct_gap_with_spin_orbit_eV": 0.65}, "structure": {"cell": {"a": 6.817, "b": 11.761, "c": 7.676, "beta": 106.51}, "sites": [["Li", "2a", 0, 0, 0], ["Tl", "2d", 0, 0.5, 0.5], ["Tl", "4h", 0, 0.1605, 0.5], ["Te", "4g", 0, 0.3342, 0], ["S", "4i", 0.2743, 0, 0.8116], ["S", "8j", 0.2398, 0.1705, 0.206]], "relaxed_in": "r²SCAN", "starting_structure": "a calculated one from the Alexandria database"}, "ground_state": {"method": "r²SCAN", "program": "dft", "energy_above_hull_meV_per_atom": 55, "band_gap_eV": 0.46, "band_gap_with_spin_orbit_eV": 0.29, "magnetic_order": "none"}, "notes_on_the_results": {"notes": ["In so narrow a gap the coupling may have inverted the bands, which this calculation doesn't check."]}, "run_times": {"this_property": ["HSE06 single point with band energies, 3 runs (12 atoms): from 10 s (18 k-points, bands at 3 k-points) to 17 s (36 k-points, bands at 3 k-points) on 16 vCPUs (Intel Xeon), summing to 44 s.", "HSE06+SOC single point (12 atoms, 36 k-points): 1.9 min on 16 vCPUs (Intel Xeon).", "HSE06+SOC single point with band energies (12 atoms, 36 k-points, bands at 5 k-points): 1.8 min on 32 vCPUs (Intel Xeon).", "Together these used 98 vCPU-minutes."]}}